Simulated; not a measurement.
{"series": "Core levels after adsorption of EtCOOH on α-Al₂O₃(0001)", "what_changes": "how the surface is ended", "about": "These values are gathered from the members' own records, and the series may have further members that aren't given here. A pair of members is compared in the methods that have both. The methods disagree on it if two put it in opposite orders, each by more than any stated margin, and it's otherwise too close to tell if one is within that margin. Signs are counted likewise. A percentage is null where the mean size is within the margin. Agreement between methods doesn't show that they're right.", "quantities": [{"quantity": "O 1s binding energy from the clean face's vacuum level, in eV", "methods_and_checks": ["Plane-wave PAW DFT in VASP 6.6.1, as the difference of total energies with and without a core hole, corrected on a surface for the hole's periodic images. Each functional takes the same structure, which r²SCAN+rVV10 in our DFT code relaxed, mostly from a learned potential's proposal. Each element's binding energies are tied to one measured line, so the functionals' agreement on their size shows little, and it's their changes between members that test them. The runs have a frozen core, and on our test molecules r²SCAN's 2p shifts of Al, Si, P and S were on average 6 to 7% larger than all-electron PySCF's, by up to 0.6 eV, and some metals' were off by as large a share or more. A small shift whose initial- and final-state parts nearly cancel can be off by a larger one. A member with unlike atoms of an element gives the sort that its note names. Unless the quantity names an element, that atom can be of another element from one member to the next, as the one that binds comes first. Outside metals each face has its own zero, its vacuum level, so a change of binding energy between faces includes that of their potentials, and spectra wouldn't show it as it stands. Members can differ in their site and coverage, and their own records have the known errors."], "members": [{"member": "bare α-Al₂O₃(0001)", "note": "1s of O in EtCOOH, bonded to C, and to Al of the surface; its own record has a doubt. Its energy was slow to settle, probably as electrons drifted into a level that the hole pulls down, so every functional's value may include some or all of that transfer. Its values, but for PBEsol's, are from a second start, which stops sooner, with less transfer of electrons, and where a transfer is real the first may be the better.", "HSE06": 539.42, "PBEsol": 539.37}, {"member": "hydroxylated α-Al₂O₃(0001), with 15.3 bridging OH per nm²", "note": "1s of O in EtCOOH (which has no bond to the surface), bonded to H and C", "r²SCAN": 537.51, "HSE06": 537.5, "PBEsol": 537.49}]}, {"quantity": "shift from free EtCOOH's O bonded to C, in eV", "methods_and_checks": ["Plane-wave PAW DFT in VASP 6.6.1, as the difference of total energies with and without a core hole, corrected on a surface for the hole's periodic images. Each functional takes the same structure, which r²SCAN+rVV10 in our DFT code relaxed, mostly from a learned potential's proposal. Each element's binding energies are tied to one measured line, so the functionals' agreement on their size shows little, and it's their changes between members that test them. The runs have a frozen core, and on our test molecules r²SCAN's 2p shifts of Al, Si, P and S were on average 6 to 7% larger than all-electron PySCF's, by up to 0.6 eV, and some metals' were off by as large a share or more. A small shift whose initial- and final-state parts nearly cancel can be off by a larger one. A member with unlike atoms of an element gives the sort that its note names. Unless the quantity names an element, that atom can be of another element from one member to the next, as the one that binds comes first. Outside metals each face has its own zero, its vacuum level, so a change of binding energy between faces includes that of their potentials, and spectra wouldn't show it as it stands. Members can differ in their site and coverage, and their own records have the known errors."], "members": [{"member": "bare α-Al₂O₃(0001)", "note": "1s of O in EtCOOH, bonded to C, and to Al of the surface; counted from free EtCOOH's O bonded to C; its own record has a doubt. Its energy was slow to settle, probably as electrons drifted into a level that the hole pulls down, so every functional's value may include some or all of that transfer. Its values, but for PBEsol's, are from a second start, which stops sooner, with less transfer of electrons, and where a transfer is real the first may be the better.", "HSE06": 1.36, "PBEsol": 1.24}, {"member": "hydroxylated α-Al₂O₃(0001), with 15.3 bridging OH per nm²", "note": "1s of O in EtCOOH (which has no bond to the surface), bonded to C; counted from free EtCOOH's O bonded to C", "r²SCAN": -1.5, "HSE06": -1.53, "PBEsol": -1.51}]}, {"quantity": "shift from free EtCOOH's O bonded to H and C, in eV", "methods_and_checks": ["Plane-wave PAW DFT in VASP 6.6.1, as the difference of total energies with and without a core hole, corrected on a surface for the hole's periodic images. Each functional takes the same structure, which r²SCAN+rVV10 in our DFT code relaxed, mostly from a learned potential's proposal. Each element's binding energies are tied to one measured line, so the functionals' agreement on their size shows little, and it's their changes between members that test them. The runs have a frozen core, and on our test molecules r²SCAN's 2p shifts of Al, Si, P and S were on average 6 to 7% larger than all-electron PySCF's, by up to 0.6 eV, and some metals' were off by as large a share or more. A small shift whose initial- and final-state parts nearly cancel can be off by a larger one. A member with unlike atoms of an element gives the sort that its note names. Unless the quantity names an element, that atom can be of another element from one member to the next, as the one that binds comes first. Outside metals each face has its own zero, its vacuum level, so a change of binding energy between faces includes that of their potentials, and spectra wouldn't show it as it stands. Members can differ in their site and coverage, and their own records have the known errors."], "members": [{"member": "bare α-Al₂O₃(0001)", "note": "1s of O in EtCOOH, bonded to H and C; counted from free EtCOOH's O bonded to H and C; its own record has a doubt. Its energy was slow to settle, probably as electrons drifted into a level that the hole pulls down, so every functional's value may include some or all of that transfer. Its values, but for PBEsol's, are from a second start, which stops sooner, with less transfer of electrons, and where a transfer is real the first may be the better.", "HSE06": 1.09, "PBEsol": 0.92}, {"member": "hydroxylated α-Al₂O₃(0001), with 15.3 bridging OH per nm²", "note": "1s of O in EtCOOH (which has no bond to the surface), bonded to H and C; counted from free EtCOOH's O bonded to H and C", "r²SCAN": -2.49, "HSE06": -2.52, "PBEsol": -2.52}]}, {"quantity": "shift from free EtCOOH's C bonded to 2 H and 2 C, in eV", "methods_and_checks": ["Plane-wave PAW DFT in VASP 6.6.1, as the difference of total energies with and without a core hole, corrected on a surface for the hole's periodic images. Each functional takes the same structure, which r²SCAN+rVV10 in our DFT code relaxed, mostly from a learned potential's proposal. Each element's binding energies are tied to one measured line, so the functionals' agreement on their size shows little, and it's their changes between members that test them. The runs have a frozen core, and on our test molecules r²SCAN's 2p shifts of Al, Si, P and S were on average 6 to 7% larger than all-electron PySCF's, by up to 0.6 eV, and some metals' were off by as large a share or more. A small shift whose initial- and final-state parts nearly cancel can be off by a larger one. A member with unlike atoms of an element gives the sort that its note names. Unless the quantity names an element, that atom can be of another element from one member to the next, as the one that binds comes first. Outside metals each face has its own zero, its vacuum level, so a change of binding energy between faces includes that of their potentials, and spectra wouldn't show it as it stands. Members can differ in their site and coverage, and their own records have the known errors."], "members": [{"member": "bare α-Al₂O₃(0001)", "note": "1s of C in EtCOOH, bonded to 2 H and 2 C; counted from free EtCOOH's C bonded to 2 H and 2 C", "r²SCAN": -0.16, "HSE06": -0.15, "PBEsol": -0.21}, {"member": "hydroxylated α-Al₂O₃(0001), with 15.3 bridging OH per nm²", "note": "1s of C in EtCOOH (which has no bond to the surface), bonded to 2 H and 2 C; counted from free EtCOOH's C bonded to 2 H and 2 C", "r²SCAN": -1.11, "HSE06": -1.1, "PBEsol": -1.14}], "agreement": {"margin": 0.1, "all methods": {"on_each_member's_sign": {"agree": 2, "disagree": 0}, "on_each_pair's_order": {"agree": 1, "disagree": 0}}, "HSE06 against r²SCAN": {"on_each_member's_sign": {"agree": 2, "disagree": 0}, "on_each_pair's_order": {"agree": 1, "disagree": 0}, "mean_difference": 0.01, "mean_absolute_difference_as_percent_of_the_mean_size": 1.6, "mean_absolute_difference_in_changes_between_members_as_percent_of_their_mean_size": 0.0}, "PBEsol against r²SCAN": {"on_each_member's_sign": {"agree": 2, "disagree": 0}, "on_each_pair's_order": {"agree": 1, "disagree": 0}, "mean_difference": -0.04, "mean_absolute_difference_as_percent_of_the_mean_size": 6.3, "mean_absolute_difference_in_changes_between_members_as_percent_of_their_mean_size": 2.1}}}, {"quantity": "shift from free EtCOOH's C bonded to 3 H and C, in eV", "methods_and_checks": ["Plane-wave PAW DFT in VASP 6.6.1, as the difference of total energies with and without a core hole, corrected on a surface for the hole's periodic images. Each functional takes the same structure, which r²SCAN+rVV10 in our DFT code relaxed, mostly from a learned potential's proposal. Each element's binding energies are tied to one measured line, so the functionals' agreement on their size shows little, and it's their changes between members that test them. The runs have a frozen core, and on our test molecules r²SCAN's 2p shifts of Al, Si, P and S were on average 6 to 7% larger than all-electron PySCF's, by up to 0.6 eV, and some metals' were off by as large a share or more. A small shift whose initial- and final-state parts nearly cancel can be off by a larger one. A member with unlike atoms of an element gives the sort that its note names. Unless the quantity names an element, that atom can be of another element from one member to the next, as the one that binds comes first. Outside metals each face has its own zero, its vacuum level, so a change of binding energy between faces includes that of their potentials, and spectra wouldn't show it as it stands. Members can differ in their site and coverage, and their own records have the known errors."], "members": [{"member": "bare α-Al₂O₃(0001)", "note": "1s of C in EtCOOH, bonded to 3 H and C; counted from free EtCOOH's C bonded to 3 H and C", "r²SCAN": -0.1, "HSE06": -0.1, "PBEsol": -0.17}, {"member": "hydroxylated α-Al₂O₃(0001), with 15.3 bridging OH per nm²", "note": "1s of C in EtCOOH (which has no bond to the surface), bonded to 3 H and C; counted from free EtCOOH's C bonded to 3 H and C", "r²SCAN": -0.85, "HSE06": -0.85, "PBEsol": -0.89}], "agreement": {"margin": 0.1, "all methods": {"on_each_member's_sign": {"agree": 1, "disagree": 0, "too_close_to_tell": 1}, "on_each_pair's_order": {"agree": 1, "disagree": 0}}, "HSE06 against r²SCAN": {"on_each_member's_sign": {"agree": 1, "disagree": 0, "too_close_to_tell": 1}, "on_each_pair's_order": {"agree": 1, "disagree": 0}, "mean_difference": 0.0, "mean_absolute_difference_as_percent_of_the_mean_size": 0.0, "mean_absolute_difference_in_changes_between_members_as_percent_of_their_mean_size": 0.0}, "PBEsol against r²SCAN": {"on_each_member's_sign": {"agree": 1, "disagree": 0, "too_close_to_tell": 1}, "on_each_pair's_order": {"agree": 1, "disagree": 0}, "mean_difference": -0.055, "mean_absolute_difference_as_percent_of_the_mean_size": 11.6, "mean_absolute_difference_in_changes_between_members_as_percent_of_their_mean_size": 4.0}}}]}